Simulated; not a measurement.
{"formula": "Ag4Au4In3", "space_group": "Immm", "property": "plasma frequency and Fermi velocity", "method": {"name": "r²SCAN", "program": "The DFT code and BoltzTraP2 26.3.1", "known_error": "In our tests on 28 metals, its plasma frequencies missed the measured ones by 13% in the median and were mostly too high, most of all in the magnets Fe and FeSn, at 1.7 and 2.6 times the measured."}, "notes": ["BoltzTraP2 interpolated the bands from 1278 irreducible k-points. The sums over the Fermi surface are at 300 K, without spin–orbit coupling. The plasma frequency is Drude's, unscreened. All electrons are taken to have one mean free path λ, which isn't calculated. Correlations that make electrons heavier are left out."], "structure": {"cell": {"a": 3.485, "b": 3.706, "c": 32.132}, "sites": [["Ag", "4i", 0, 0, 0.0901], ["Ag", "4i", 0, 0, 0.2713], ["Au", "4i", 0, 0, 0.1819], ["Au", "4i", 0, 0, 0.4535], ["In", "2a", 0, 0, 0], ["In", "4i", 0, 0, 0.3622]], "relaxed_in": "r²SCAN", "starting_structure": "a calculated one from the Alexandria database"}, "values": {"plasma_frequency_eV": 7.21, "rms_fermi_velocity_1e5_m_per_s": 11.1, "resistivity_times_mean_free_path_1e-16_ohm_m2": 11.1, "lowest_plasma_frequency_eV": 6.37, "highest_plasma_frequency_eV": 7.65, "resistivity_times_mean_free_path_along_best_axis_1e-16_ohm_m2": 9.87, "resistivity_times_mean_free_path_along_worst_axis_1e-16_ohm_m2": 14.3}, "ground_state": {"method": "r²SCAN", "program": "dft", "energy_above_hull_meV_per_atom": 69, "magnetic_order": "none"}, "notes_on_the_results": {"notes": ["The plasma frequency is 7.65 eV along b, 7.53 along a and 6.37 along c, with a root mean square of 7.21. On their own k-mesh, these sums have 0.31 states per eV and atom at the Fermi level.", "The resistivity times λ is 9.87 × 10⁻¹⁶ Ω m² along b, 10.0 along a and 14.3 along c, with a harmonic mean of 11.1.", "The remaining notes are on the crystal's structure and ground state.", "The crystal's relaxation began in space group C2/m with 11 atoms in the primitive cell, and ended within 0.03 Å of the higher symmetry of space group Immm."]}, "run_times": {"this_property": ["r²SCAN single point with band energies, 8 runs (11 atoms, 240 k-points): from 16 s (bands at 320 k-points) to 48 s (bands at 534 k-points) on 16 vCPUs, summing to 3.9 min.", "BoltzTraP2, band interpolation and Boltzmann transport, 4 runs (11 atoms, 7 bands): from 10 s (86 irreducible k-points) to 17 s (1,278 irreducible k-points) on 4 vCPUs (AMD EPYC), summing to 54 s.", "Together these used 66 vCPU-minutes."]}}